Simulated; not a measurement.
{"formula": "MgS", "space_group": "F-43m", "property": "Seebeck coefficient against doping and temperature", "of": {"carriers": "holes"}, "method": {"name": "Boltzmann equation at a constant relaxation time, on HSE06's bands with spin–orbit coupling, as our own script fitted them to its levels and r²SCAN's", "program": "The DFT code and BoltzTraP2 26.3.1"}, "notes": ["BoltzTraP2 interpolated the bands from 112 k-points that symmetry leaves distinct, and misses further points near the edges by about 1 meV.", "Each mass is that of one parabolic band with as many holes and the same conductivity or Seebeck coefficient.", "While one sign of carrier conducts, the coefficient depends on how the relaxation time changes with energy, and not on its length. The second set of values has scattering in proportion to the density of states, which in doped crystals missed measurements by more, nearly always falling short, and sometimes had the wrong sign.", "Doping only moves the Fermi level in the static crystal's bands, which is crude at 10²¹ per cm³. Phonon drag and polarons are left out, and whether the crystal can be so doped or so heated isn't calculated.", "The remaining notes are on the crystal's structure and ground state.", "The gap in r²SCAN is typically 20 to 30% too narrow, by our tests."], "caution": "Some of these results are doubtful; see the notes after them.", "structure": {"cell": {"a": 5.663}, "sites": [["Mg", "4a", 0, 0, 0], ["S", "4c", 0.25, 0.25, 0.25]], "relaxed_in": "r²SCAN", "starting_structure": "a calculated one from the Open Quantum Materials Database"}, "values": {"net_doping_per_cm3": [1e+18, 1e+19, 1e+20, 1e+21], "seebeck_coefficient_microvolt_per_K": {"300 K": [686, 488, 295, 132], "600 K": [792, 594, 397, 210], "900 K": [849, 651, 453, 260]}, "seebeck_coefficient_with_scattering_by_density_of_states_microvolt_per_K": {"300 K": [602, 405, 220, 89], "600 K": [723, 525, 330, 157], "900 K": [786, 588, 391, 204]}, "conductivity_over_relaxation_time_1e18_per_ohm_m_s": {"300 K": [0.016, 0.16, 1.6, 16], "600 K": [0.016, 0.16, 1.6, 16], "900 K": [0.016, 0.16, 1.6, 16]}, "fermi_level_below_the_valence_band_top_eV": {"300 K": [-0.13, -0.07, -0.01, 0.08], "600 K": [-0.33, -0.21, -0.09, 0.05], "900 K": [-0.55, -0.37, -0.19, 0.0]}, "conductivity_mass_in_electron_masses": {"300 K": [1.8, 1.8, 1.8, 1.8], "600 K": [1.7, 1.7, 1.7, 1.7], "900 K": [1.7, 1.7, 1.7, 1.7]}, "seebeck_mass_in_electron_masses": {"300 K": [4.4, 4.4, 4.6, 5.1], "600 K": [5.1, 5.1, 5.1, 5.2], "900 K": [5.2, 5.2, 5.2, 5.3]}, "highest_power_factor_over_relaxation_time_1e10_W_per_m_K2_s": {"300 K": 28, "600 K": 72, "900 K": 110}, "doping_at_that_power_factor_per_cm3": {"300 K": 1e+21, "600 K": 1e+21, "900 K": 1e+21}, "seebeck_coefficient_at_that_power_factor_microvolt_per_K": {"300 K": 132, "600 K": 210, "900 K": 260}, "gap_of_these_bands_eV": 4.5}, "ground_state": {"method": "r²SCAN", "program": "dft", "energy_above_hull_meV_per_atom": 31, "magnetic_order": "none"}, "notes_on_the_results": {"notes": ["The bands are r²SCAN's, corrected by a fit to HSE06's own levels at 58 k-points. Near the edges the fit misses a point that is left out of it by about 1 meV, on average.", "The bands have a gap of 4.50 eV, against a gap of 4.11 eV in r²SCAN with spin–orbit coupling.", "Within 0.3 eV of their top, the valence bands have maxima at Γ (one valley, shared by 2 bands) and at Γ (one valley, 0.09 eV lower).", "The highest power factor is sought among the dopings of 10¹⁷ to 10²¹ per cm³ that give the coefficient the carriers' own sign, and leave the Fermi level within 0.5 eV of the gap. At 300, 600 and 900 K it is still rising at one of those limits.", "The remaining notes are on the crystal's structure and ground state.", "The crystal lies 31 meV per atom above another structure of this formula, a measured one (COD 9008672) in space group Fm-3m."], "on_the_method": {"known_error": "In our only tests with gaps over 1 eV in r²SCAN, on three oxides and TiCoSb, whose gaps reach 2.2 eV, it fell short of all 14 measured coefficients, typically by a third."}}, "run_times": {"this_property": ["r²SCAN+SOC single point with band energies, 4 runs (2 atoms, 6×6×6 k-mesh): from 5 s (bands at 19 k-points) to 8 s (bands at 94 k-points) on 4 vCPUs (AMD EPYC), summing to 24 s.", "Gaussian-process model of a hybrid's correction to the bands, 3 runs: 1 to 2 s each on 4 vCPUs (AMD EPYC), summing to 4 s.", "HSE06+SOC single point with band energies, 2 runs (2 atoms, 5×5×5 k-mesh, light settings): 18 s (bands at 20 k-points) and 23 s (bands at 28 k-points) on 16 vCPUs (AMD EPYC).", "BoltzTraP2, band interpolation and Boltzmann transport (2 atoms, 8 bands, 112 irreducible k-points): 9 s on 4 vCPUs (AMD EPYC).", "BoltzTraP2, band interpolation and search for valleys (2 atoms, 8 bands, 112 irreducible k-points): 6 s on 4 vCPUs (AMD EPYC).", "Together these used 14 vCPU-minutes."]}}